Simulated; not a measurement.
{"title": "Co-reactant's ligand exchange, on θ-TaN(0001), with a full layer of NH in the places of the next N: first Ta(NtBu)(NEt₂)₃ binds at N–H and loses NEt₂ as HNEt₂; and in this step N₂H₄ replaces the grafted group's NEt₂ with NHNH₂, releasing HNEt₂", "sort": "co-reactant's ligand exchange", "process": "Steps of this sort occur in a co-reactant's half-cycle of atomic layer deposition. These molecules and this surface are one of many combinations that were calculated for comparison, and need not be a working process.", "equation": "N–Ta(NtBu)(NEt₂)₂* + N₂H₄ → N–Ta(NtBu)(NEt₂)(NHNH₂)* + HNEt₂", "notation": "A star marks what is bound to the surface. The atoms before a grafted atom count the surface's hydrogens that its ligands have taken, and it may be bonded to more. NtBu is tert-butylimido and NEt₂ is diethylamido.", "surface": "θ-TaN(0001), with a full layer of NH in the places of the next N, carrying the product of N–H* + Ta(NtBu)(NEt₂)₃ → N–Ta(NtBu)(NEt₂)₂* + HNEt₂. Its Ta atom is bonded to one N of the face's own", "molecules": ["Ta(NtBu)(NEt₂)₃, (tert-butylimido)tris(diethylamido)tantalum (TBTDET)", "N₂H₄, hydrazine", "HNEt₂, diethylamine"], "series": [{"series": "on several surfaces: first Ta(NtBu)(NEt₂)₃ binds at X–H and loses NEt₂ as HNEt₂; and in this step N₂H₄ replaces the grafted group's NEt₂ with NHNH₂, releasing HNEt₂", "what_changes": "the surface", "here": "θ-TaN(0001), with a full layer of NH in the places of the next N"}, {"series": "on θ-TaN(0001), with a full layer of NH in the places of the next N: first Ta(NtBu)(NEt₂)₃ binds at N–H and loses NEt₂ as HNEt₂; and in this step HY replaces the grafted group's NEt₂ with Y, releasing HNEt₂", "what_changes": "the molecule HY", "here": "N₂H₄"}], "method": {"slab": "The slab was cut from the bulk crystal, with 7 atomic layers, and Ta outermost on both sides. The lowest 3 are held at the bulk's places. The cell has r²SCAN+rVV10's own lattice constants. θ-TaN has the structure of WC, and isn't the usual hexagonal phase, ε. Barrier films are mostly cubic or amorphous. The full, ordered layer is an idealised ending. For this record DFT relaxed all but the 36 held atoms of the slab's 152 (Ta₄₉C₁₂H₄₀N₅₁), in a periodic cell of 10.15 by 10.15 Å at 120° (0.89 nm²) that is 30 Å high.", "dft": "Plane-wave PAW DFT in our DFT code, with a cutoff of 510 eV (around which the plane waves fade out), a 3×3 mesh of k-points shifted from Γ by 0.5 and 0.5 of a step, Gaussian smearing of 0.2 eV and a dipole correction. Each gas is one molecule in a box, at the same cutoff. Structures were converged on r²SCAN+rVV10's own forces, to 0.03 eV/Å unless a doubt says otherwise, by our optimiser, in which a learned potential only chooses the next point. Each energy is then a single point with a search for lower electronic states, magnetic ones included. The values in rev-vdW-DF2 and RPBE are such single points on r²SCAN+rVV10's structures, and not those methods' own minima or saddles. RPBE has no dispersion term, so can put a state that dispersion binds, as it does a large adsorbed molecule, far too high.", "search": "Paths were searched with the potential PET-MAD (PET-MAD-S 1.6, learned from r²SCAN without spin), with D3(BJ) added. From 6 choices of reacting atoms it relaxed 276 poses with the bonds half made, tried to climb from 35 of them to saddles, and drove the bonds from 20 other starts, and found 47 paths, repeats included. The choices were of these sorts: at the grafted Ta, with the molecule's hydrogen going straight to the NEt₂; at the grafted Ta, with the molecule's proton passed on by an NH bonded to three Ta. A second learned potential made 167 further searches for saddles and relaxed 200 poses of the adsorbed gas. 4 of the lowest paths were then tried in DFT. The record gives one that runs downhill from the gas if there is one, and otherwise the lowest, preferring those without side reactions. Each saddle has a negative curvature in DFT, and was followed down on both sides. A lower path, or another reaction altogether, may exist. Any barrier between the gas and the path's start wasn't searched for in DFT.", "zero_point_terms": "They are harmonic, from the vibrations of 17 atoms at and around the reacting bonds, with all the others held. Each is for r²SCAN+rVV10's own states, and needn't suit a method whose value is between others. None is given for a value whose free molecule isn't wholly among those atoms."}, "known_errors": ["This sort of step missed our check against measurements. Against 4 measured apparent activation energies, of silanes with silica's OH and of water with Al–CH₃, with zero-point terms added, r²SCAN+rVV10 was off by 0.27 eV on average (31% of their mean size), and too low in 2. On the same structures the error was 0.26 eV (30%) in HSE06-D3(BJ), 0.28 eV (33%) in rev-vdW-DF2, 0.48 eV (56%) in RPBE. Of 5 differences over 0.3 eV between those cases, r²SCAN+rVV10 had the right sign in 3, and was off by 0.45 eV (55%) on average. One reference was measured in supercritical CO₂, and one is our slope through two measured rates. No barrier of a metal precursor, or on a nitride, was checked. As a rough test of energies, one molecule's ligand exchanges in r²SCAN+rVV10 released this share of a whole cycle's measured heat, which includes the film's condensation: 72% for Al₂O₃.", "In 97 random steps of this kind, searched with one potential, a second search with twice the tries found a path more than 0.1 eV lower, or one with no barrier, in 16, where barriers averaged 0.9 eV. Three slower ones hadn't ended, and neither search can find a mechanism that wasn't among its routes.", "On our structures, mostly of non-metals, VASP's single points repeated 133 of r²SCAN+rVV10's barriers to 0.008 eV on average (1% of their mean size), and 159 reaction energies to 0.012 eV (1%). A finer k-mesh moved such values by under 0.01 eV on average (under 1%), and by 0.17 eV at most.", "Energies are electronic ones, extrapolated to no smearing, with no zero-point, thermal or entropy terms and no spin–orbit coupling. They hold for this slab and coverage, and the slab's size wasn't varied for this case."], "doubts": ["Some of these results are doubtful; see the notes after them."], "reacting_bonds": {"site_and_mechanism": "at the grafted Ta, with the molecule's hydrogen going straight to the NEt₂", "bonds_to_form": ["H155–N125", "Ta108–N153"], "bonds_to_break": ["N153–H155"], "bonds_free_to_break_or_stay": ["Ta108–N125"]}, "outcome": "One saddle was found on the path.", "values": [{"quantity": "barrier", "definition": "The energy of the saddle less that of the adsorbed complex. The path itself starts 0.63 eV above the latter, and no barrier between those two was calculated.", "eV": {"r²SCAN+rVV10": 1.32, "rev-vdW-DF2": 1.38, "RPBE": 2.27}, "agreement": "The slab's 2 methods with dispersion span 0.06 eV, or 5% of r²SCAN+rVV10's value.", "zero_point_term_to_add_eV": {"r²SCAN+rVV10": -0.1}}, {"quantity": "saddle's energy from the gas", "definition": "The energy of the saddle less that of the reactants apart. It's negative where the saddle lies below the gas's level.", "eV": {"r²SCAN+rVV10": 1.01, "rev-vdW-DF2": 1.17, "RPBE": 2.5}, "agreement": "The slab's 2 methods with dispersion agree on the sign, and span 0.16 eV, or 16% of r²SCAN+rVV10's value. RPBE, without dispersion, has the same sign as r²SCAN+rVV10.", "zero_point_term_to_add_eV": {"r²SCAN+rVV10": -0.06}}, {"quantity": "reverse barrier", "definition": "The energy of the saddle less that of the path's end.", "eV": {"r²SCAN+rVV10": 1.29, "rev-vdW-DF2": 1.26, "RPBE": 1.81}, "agreement": "The slab's 2 methods with dispersion span 0.03 eV, or 2% of r²SCAN+rVV10's value.", "zero_point_term_to_add_eV": {"r²SCAN+rVV10": -0.12}}, {"quantity": "largest rise", "definition": "Each method's own largest rise from one state to a later one, between the reactants and the products, among the states that it calculated. In r²SCAN+rVV10 it's from the adsorbed complex to the saddle.", "eV": {"r²SCAN+rVV10": 1.32, "rev-vdW-DF2": 1.38, "RPBE": 2.5}, "agreement": "The slab's 2 methods with dispersion span 0.06 eV, or 5% of r²SCAN+rVV10's value.", "zero_point_term_to_add_eV": {"r²SCAN+rVV10": -0.1}}, {"quantity": "adsorption energy", "definition": "The energy of the adsorbed complex less that of the reactants apart. It's negative where the gas binds, before it reacts. Only places near the reacting sites were searched.", "eV": {"r²SCAN+rVV10": -0.31, "rev-vdW-DF2": -0.21, "RPBE": 0.23}, "agreement": "The slab's 2 methods with dispersion agree on the sign, and span 0.10 eV, or 32% of r²SCAN+rVV10's value. RPBE, without dispersion, has the opposite sign to r²SCAN+rVV10.", "zero_point_term_to_add_eV": {"r²SCAN+rVV10": 0.04}}, {"quantity": "reaction energy", "definition": "The energy of the products apart less that of the reactants apart. It's negative where the step releases energy. The surface after was relaxed from this path's end, and may not be in its lowest form.", "eV": {"r²SCAN+rVV10": -0.14, "rev-vdW-DF2": -0.12, "RPBE": -0.96}, "agreement": "The slab's 2 methods with dispersion agree on the sign, and span 0.02 eV, or 14% of r²SCAN+rVV10's value. RPBE, without dispersion, has the same sign as r²SCAN+rVV10."}, {"quantity": "reaction energy to the lowest product found", "definition": "The same equation's energy, to the lowest product of a separate search over sites and conformers, which a learned potential proposed and DFT relaxed. No path to that product was calculated. This case's series take this value. Its route or site, before it relaxed: at the grafted Ta, with the molecule's proton passed on by an NH bonded to three Ta. In it N90 is bonded to H155, Ta79, Ta77 and Ta76; Ta108 is bonded to N113, N153, N85, N125 and N154; N153 is bonded to H156, N154 and Ta108; H155 is bonded to N90. It's the lower of the two in r²SCAN+rVV10, but in RPBE the product of the plain reaction energy lies lower.", "eV": {"r²SCAN+rVV10": -0.22, "rev-vdW-DF2": -0.16, "RPBE": -0.87}, "agreement": "The slab's 2 methods with dispersion agree on the sign, and span 0.06 eV, or 27% of r²SCAN+rVV10's value. RPBE, without dispersion, has the same sign as r²SCAN+rVV10."}, {"quantity": "reaction energy before anything leaves", "definition": "The energy of the path's end less that of the reactants apart.", "eV": {"r²SCAN+rVV10": -0.27, "rev-vdW-DF2": -0.09, "RPBE": 0.69}, "agreement": "The slab's 2 methods with dispersion agree on the sign, and span 0.18 eV, or 67% of r²SCAN+rVV10's value. RPBE, without dispersion, has the opposite sign to r²SCAN+rVV10.", "zero_point_term_to_add_eV": {"r²SCAN+rVV10": 0.06}}, {"quantity": "desorption energy of what leaves", "definition": "The energy of the products apart less that of the path's end. It includes the surface's relaxation afterwards, and no barrier to it was searched for.", "eV": {"r²SCAN+rVV10": 0.14, "rev-vdW-DF2": -0.03, "RPBE": -1.65}, "agreement": "The slab's 2 methods with dispersion lie on both sides of zero, and span 0.17 eV, or 121% of r²SCAN+rVV10's value. RPBE, without dispersion, has the opposite sign to r²SCAN+rVV10."}], "rate_constants": {"about": "log₁₀ of rates in s⁻¹ over one saddle at one site, by harmonic transition-state theory. Each takes its method's energies, and r²SCAN+rVV10's quantum vibrations of the atoms that the zero-point terms cover, with those under 50 cm⁻¹ raised to that. The spread is that of the methods with dispersion. It isn't the whole error, since tunnelling, other paths, anharmonic motion and the other atoms' entropy are left out. None is given where a barrier is too low for the theory, or from a molecule that the method binds by under 3kT. They haven't been checked against measurements, and aren't rates of growth or etching.", "tables": [{"of": "From the gas over the saddle. It's for a free site and an ideal gas at 1 Torr, and holds while adsorbed molecules mostly desorb again. None is given where they would mostly fill the site.", "rates": [{"celsius": 100, "log10_per_second": {"r²SCAN+rVV10": -11.8, "rev-vdW-DF2": -14.0, "RPBE": -31.9}, "spread_in_decades": 2.2}, {"celsius": 200, "log10_per_second": {"r²SCAN+rVV10": -9.1, "rev-vdW-DF2": -10.7, "RPBE": -24.9}, "spread_in_decades": 1.6}, {"celsius": 300, "log10_per_second": {"r²SCAN+rVV10": -7.2, "rev-vdW-DF2": -8.6, "RPBE": -20.3}, "spread_in_decades": 1.4}, {"celsius": 400, "log10_per_second": {"r²SCAN+rVV10": -5.9, "rev-vdW-DF2": -7.1, "RPBE": -17.1}, "spread_in_decades": 1.2}]}, {"of": "From the adsorbed complex over the saddle. The molecule can desorb instead, so this doesn't rank gases by how readily they react.", "rates": [{"celsius": 100, "log10_per_second": {"r²SCAN+rVV10": -5.1, "rev-vdW-DF2": -5.9, "RPBE": null}, "spread_in_decades": 0.8}, {"celsius": 200, "log10_per_second": {"r²SCAN+rVV10": -1.6, "rev-vdW-DF2": -2.3, "RPBE": null}, "spread_in_decades": 0.7}, {"celsius": 300, "log10_per_second": {"r²SCAN+rVV10": 0.6, "rev-vdW-DF2": 0.0, "RPBE": null}, "spread_in_decades": 0.6}, {"celsius": 400, "log10_per_second": {"r²SCAN+rVV10": 2.2, "rev-vdW-DF2": null, "RPBE": null}}]}, {"of": "Backwards from the path's end over the saddle. The molecule can desorb instead, so this doesn't rank gases by how readily they react.", "rates": [{"celsius": 100, "log10_per_second": {"r²SCAN+rVV10": -3.3, "rev-vdW-DF2": null, "RPBE": null}}]}]}, "notes": ["In rev-vdW-DF2 the atoms' moments differ much from r²SCAN+rVV10's in the surface before the step, the saddle, the path's end, the adsorbed complex and the surface after the step.", "In RPBE the atoms' moments differ much from r²SCAN+rVV10's in the surface before the step, the saddle, the path's end, the adsorbed complex and the surface after the step."], "states": {"about": "All of these are r²SCAN+rVV10's, unless a key names another method. An atom's number is its place in the cell, and a bonded neighbour is any atom within about 1.3 times the sum of the covalent radii, which at a saddle can be a mere contact. Energies count from the surface before the step, with any arriving gas far away. An imaginary wavenumber is from DFT's curvature along a direction that the optimiser's model gave, so its size is a lower limit. Stiff vibrations are the harmonic ones above 1300 cm⁻¹, of the atoms around the reacting bonds alone. Atoms' moments are Hirshfeld's. Where a molecule has no bound empty level, its LUMO is a state of its box. A d band's centre is taken from 10 eV below the Fermi level to 5 eV above. The dipole is the whole cell's, and is positive where its positive end is on top.", "in_order": [{"state": "the surface before the step", "is": "a minimum", "lengths_Å": {"Ta108–N125": 2.03}, "bonded_neighbours_Å": {"Ta108": "N113 1.79, N85 2.01, N140 2.02, N125 2.03", "N125": "C126 1.46, C124 1.47, Ta108 2.03"}, "bader_charges_e": {"Ta108": 2.53, "N125": -1.23}, "moments_muB": {"cell": 0.07, "Ta108": 0.0, "N125": 0.0}, "work_function_eV": 2.97, "d_band_centres_from_the_fermi_level_eV": {"Ta108": 0.46}, "dipole_e_Å": 1.12}, {"state": "the arriving gas", "is": "a molecule of N₂H₄", "lengths_Å": {"N153–H155": 1.02}, "stiff_vibrations_per_cm": [1305, 1338, 1673, 1686, 3441, 3453, 3547, 3556], "bonded_neighbours_Å": {"N153": "H156 1.01, H155 1.02, N154 1.43", "H155": "N153 1.02"}, "bader_charges_e": {"N153": -0.69, "H155": 0.33}, "homo_lumo_gap_eV": {"r²SCAN+rVV10": 5.77}}, {"state": "the adsorbed complex", "is": "a minimum off the path, the lowest that was found with the gas whole, which may lie at another site", "energy_eV": -0.31, "lengths_Å": {"N153–H155": 1.02, "N153–H152": 2.41, "N153–H135": 2.56}, "bonded_neighbours_Å": {"H135": "C127 1.09", "H152": "C142 1.09", "N153": "H155 1.02, H156 1.02, N154 1.43", "H155": "N153 1.02"}, "bader_charges_e": {"H135": 0.03, "H152": 0.02, "N153": -0.7, "H155": 0.37, "sum over the atoms from the gas": 0.0}, "moments_muB": {"cell": -0.5, "H135": 0.0, "H152": 0.0, "N153": 0.0, "H155": 0.0}, "work_function_eV": 2.77, "dipole_e_Å": 1.22}, {"state": "the path's start", "is": "a minimum", "energy_eV": 0.32, "lengths_Å": {"H155–N125": 2.36, "Ta108–N153": 2.38, "N153–H155": 1.01, "Ta108–N125": 2.14}}, {"state": "the saddle", "is": "a saddle", "energy_eV": 1.01, "lengths_Å": {"H155–N125": 1.29, "Ta108–N153": 2.28, "N153–H155": 1.28, "Ta108–N125": 2.4}, "angles_deg": {"N153–H155–N125": 145, "Ta108–N125–H155": 68, "H155–N153–Ta108": 73, "N125–Ta108–N153": 63}, "imaginary_wavenumber_per_cm": 1200, "bonded_neighbours_Å": {"Ta108": "N113 1.81, N85 1.99, N140 2.09, N153 2.28, N125 2.40, H155 2.27", "N125": "H155 1.29, C124 1.47, C126 1.48, Ta108 2.40", "N153": "H156 1.01, H155 1.28, N154 1.43, Ta108 2.28", "H155": "N153 1.28, N125 1.29, Ta108 2.27"}, "bader_charges_e": {"Ta108": 2.53, "N125": -1.21, "N153": -0.89, "H155": 0.48}, "moments_muB": {"cell": -0.4, "Ta108": 0.0, "N125": 0.0, "N153": 0.0, "H155": 0.0}, "work_function_eV": 2.85, "dipole_e_Å": 1.18}, {"state": "the path's end", "is": "a minimum", "energy_eV": -0.27, "lengths_Å": {"H155–N125": 1.02, "Ta108–N153": 2.0, "N153–H155": 2.7, "Ta108–N125": 4.2}, "bonded_neighbours_Å": {"Ta108": "N113 1.80, N85 1.98, N153 2.00, N140 2.03", "N125": "H155 1.02, C126 1.45, C124 1.45", "N153": "H156 1.01, N154 1.42, Ta108 2.00", "H155": "N125 1.02"}, "bader_charges_e": {"Ta108": 2.54, "N125": -1.08, "N153": -0.89, "H155": 0.36}, "moments_muB": {"cell": -0.46, "Ta108": 0.0, "N125": 0.0, "N153": 0.0, "H155": 0.0}, "work_function_eV": 2.67, "dipole_e_Å": 1.26}, {"state": "the surface after the step", "is": "a minimum", "lengths_Å": {"Ta108–N153": 2.01}, "stiff_vibrations_per_cm": [1356, 1641, 3395, 3488, 3499], "bonded_neighbours_Å": {"Ta108": "N113 1.79, N85 2.00, N153 2.01, N140 2.01", "N153": "H156 1.01, N154 1.42, Ta108 2.01"}, "bader_charges_e": {"Ta108": 2.54, "N153": -0.91}, "moments_muB": {"cell": -0.06, "Ta108": 0.01, "N153": 0.0}, "work_function_eV": 2.85, "cell's_moment_by_method_muB": {"r²SCAN+rVV10": 0.1, "rev-vdW-DF2": 0.0, "RPBE": 0.0}, "dipole_e_Å": 1.17}, {"state": "the leaving gas", "is": "a molecule of C₄H₁₁N", "lengths_Å": {"H155–N125": 1.02}, "bonded_neighbours_Å": {"N125": "H155 1.02, C126 1.45, C124 1.46", "H155": "N125 1.02"}, "bader_charges_e": {"N125": -1.04, "H155": 0.33}, "homo_lumo_gap_eV": {"r²SCAN+rVV10": 5.15}}]}, "structures": {"about": "Positions in Å of the reacting groups and the atoms that hold them, with the vacuum along +z. The slab is periodic in its plane, so two bonded atoms may be printed a cell apart. The minima and saddles are r²SCAN+rVV10's.", "the path's start": "N85 -1.68 5.89 16.03; Ta108 -1.73 5.89 18.04; N113 -0.71 7.29 18.59; C123 -3.91 8.71 20.32; C124 -3.65 8.27 18.88; N125 -3.56 6.82 18.67; C126 -4.89 6.24 18.86; C127 -5.31 5.92 20.33; H128 -3.23 8.22 21.02; H129 -4.93 8.49 20.64; H130 -3.77 9.79 20.42; H131 -2.73 8.73 18.52; H132 -4.46 8.68 18.26; H133 -4.99 5.33 18.27; H134 -5.63 6.93 18.44; H135 -4.46 6.05 21.01; H136 -5.68 4.90 20.42; H137 -6.10 6.58 20.68; N140 -0.29 4.44 18.68; N153 -3.02 4.20 19.11; N154 -3.69 3.13 18.40; H155 -3.73 4.68 19.64; H156 -2.36 3.82 19.79; H157 -3.67 2.29 18.96; H158 -3.19 2.95 17.53", "the saddle": "N85 -1.68 5.87 16.03; Ta108 -1.75 5.88 18.02; N113 -0.73 7.24 18.63; C123 -3.52 8.47 20.79; C124 -3.70 8.35 19.28; N125 -3.75 6.97 18.79; C126 -5.17 6.56 18.62; C127 -5.93 6.41 19.94; H128 -2.62 7.93 21.10; H129 -4.36 8.05 21.33; H130 -3.40 9.51 21.10; H131 -2.89 8.88 18.77; H132 -4.62 8.87 18.99; H133 -5.18 5.61 18.09; H134 -5.69 7.27 17.98; H135 -5.37 5.80 20.66; H136 -6.90 5.93 19.77; H137 -6.13 7.38 20.41; N140 -0.44 4.39 18.66; N153 -3.07 4.71 19.46; N154 -4.08 3.78 19.05; H155 -3.47 5.93 19.50; H156 -2.58 4.39 20.28; H157 -4.78 3.68 19.77; H158 -3.66 2.86 18.92", "the path's end": "N85 -1.69 5.87 15.94; Ta108 -1.61 5.84 17.92; N113 -1.31 7.47 18.64; C123 -5.03 9.46 21.02; C124 -5.50 9.23 19.59; N125 -5.06 8.00 18.95; C126 -5.89 6.83 19.20; C127 -6.02 6.34 20.65; H128 -3.95 9.63 21.06; H129 -5.26 8.61 21.67; H130 -5.51 10.34 21.46; H131 -5.17 10.07 18.96; H132 -6.60 9.24 19.54; H133 -5.48 6.03 18.57; H134 -6.89 7.05 18.80; H135 -5.04 6.26 21.14; H136 -6.50 5.36 20.69; H137 -6.63 7.03 21.25; N140 -0.16 4.70 18.77; N153 -3.19 5.26 19.00; N154 -3.79 3.98 18.88; H155 -4.08 7.81 19.12; H156 -3.51 5.76 19.82; H157 -4.80 4.06 18.92; H158 -3.51 3.38 19.66"}, "notes_on_the_results": {"doubts": ["The path's start lies 0.63 eV above the adsorbed complex. No path up to it was converged, so a higher saddle may lie there. Or a much easier way may start from that complex.", "The program warned of the electronic state or energy of the lowest product (changed order, unconfirmed state).", "The single point of the surface before the step has a force of 0.08 eV/Å, where the run that made its structure had 0.01.", "The program warned of the electronic state or energy of the surface before the step (changed order, unconfirmed state).", "The program warned of the electronic state or energy of the path's start (unconfirmed state).", "The program warned of the electronic state or energy of the saddle (unconfirmed state).", "The program warned of the electronic state or energy of the adsorbed complex (unconfirmed state)."]}, "run_times": ["search for the lowest product with the learned potential PET-MAD and D3(BJ), 2 runs (158 to 168 atoms): 550 to 1,272 s each on 16 vCPUs (AMD EPYC, Intel Xeon).", "first guesses at the step's saddles with the learned potential PET-MAD and D3(BJ), 2 runs (158 to 168 atoms): 547 to 610 s each on 16 vCPUs (AMD EPYC, Intel Xeon).", "relaxations with a learned potential, and not DFT, 3 runs (142 to 158 atoms): 47 to 71 s each on one shared H100.", "checks of the proposed structures with the learned potential PET-MAD and D3(BJ), 3 runs (158 to 168 atoms): 101 to 1,227 s each on 8 vCPUs (AMD EPYC, Intel Xeon).", "r²SCAN+rVV10 relaxation in our DFT code, with the learned potential PET-MAD choosing the steps (108 atoms): 159 s on 16 vCPUs (AMD EPYC).", "r²SCAN+rVV10 single point in our DFT code, with a search for lower electronic states (108 atoms): 7,406 s on 16 vCPUs (AMD EPYC).", "r²SCAN+rVV10 relaxation of a molecule in our DFT code, with the learned potential PET-MAD choosing the steps (60 atoms): 490 s on 16 vCPUs (AMD EPYC).", "r²SCAN+rVV10 single point of a molecule in our DFT code, with a search for lower electronic states (60 atoms): 112 s on 16 vCPUs (AMD EPYC).", "r²SCAN+rVV10 relaxation in our DFT code, with the learned potential PET-MAD choosing the steps, 14 runs (142 to 158 atoms): 3,169 to 12,610 s each on 32 vCPUs (AMD EPYC, Intel Xeon).", "r²SCAN+rVV10 single point in our DFT code, with a search for lower electronic states, 17 runs (142 to 158 atoms): 2,938 to 12,155 s each on 32 vCPUs (AMD EPYC, Intel Xeon).", "search for the step's paths with the learned potential PET-MAD and D3(BJ) (158 atoms): 12,261 s on 16 vCPUs (AMD EPYC).", "searches for saddles and their ends with a learned potential, and not DFT, 3 runs (158 atoms): 49 to 530 s each on one shared H100.", "turning groups about their bonds, with no energies: 7 s on 4 vCPUs (Intel Xeon).", "r²SCAN+rVV10 relaxation of a molecule in our DFT code, with the learned potential PET-MAD choosing the steps, 3 runs (6 to 16 atoms): 12 to 43 s each on 8 vCPUs (AMD EPYC, Intel Xeon).", "r²SCAN+rVV10 single point of a molecule in our DFT code, with a search for lower electronic states, 3 runs (6 to 16 atoms): 12 to 45 s each on 8 vCPUs (AMD EPYC, Intel Xeon).", "r²SCAN+rVV10 search for saddles and their ends in our DFT code, with the learned potential PET-MAD choosing the steps (158 atoms): 46,018 s on 32 vCPUs (Intel Xeon).", "rev-vdW-DF2 single point in our DFT code, with a search for lower electronic states, 2 runs (142 to 152 atoms): 327 to 330 s each on 32 vCPUs (AMD EPYC).", "RPBE single point in our DFT code, with a search for lower electronic states, 2 runs (142 to 152 atoms): 1,032 to 1,299 s each on 32 vCPUs (Intel Xeon).", "rev-vdW-DF2 single point of a molecule in our DFT code, with a search for lower electronic states, 2 runs (6 to 16 atoms): 9 to 25 s each on 8 vCPUs (AMD EPYC, AMD EPYC 9755).", "RPBE single point of a molecule in our DFT code, with a search for lower electronic states, 2 runs (6 to 16 atoms): 5 to 12 s each on 8 vCPUs (AMD EPYC, AMD EPYC 9755).", "rev-vdW-DF2 single points on 4 structures in our DFT code, with a search for lower electronic states (158 atoms): 4,693 s on 32 vCPUs (Intel Xeon).", "RPBE single points on 4 structures in our DFT code, with a search for lower electronic states (158 atoms): 2,701 s on 32 vCPUs (Intel Xeon).", "r²SCAN+rVV10 force constants by finite differences in our DFT code, 5 runs (142 to 158 atoms): 4,873 to 17,372 s each on 32 vCPUs (AMD EPYC, Intel Xeon).", "r²SCAN+rVV10 force constants by finite differences in our DFT code, 2 runs (6 to 16 atoms): 61 to 361 s each on 8 vCPUs (AMD EPYC, AMD EPYC 9755)."]}